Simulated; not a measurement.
{"step": "Rh(CH3)F5* + H* → RhF5* + CH4*", "face": "RhAl(110)", "about": "Part of a network of reactions for the thermal atomic layer deposition of RhAl on itself. The slab was cut from the crystal at rev-vdW-DF2's lattice (a = 2.990 Å), and is 6.4 Å thick, with its lowest 50% of atoms held and Al and Rh outermost. In rev-vdW-DF2 it had the lowest surface energy of 8 endings of 5 low-index faces that aren't polar, each in its smallest cell, at chemical potentials midway between those of the film's equilibria with its two neighbouring solids. In rev-vdW-DF2's tests of this slab with Cl, CO and an adatom, a finer k-mesh than the energies' moved an energy of adsorption by up to 0.04 eV (2.3%), a wider cell (where the site was the same) by 0.009 eV (0.5%), and more held layers by 0.06 eV (3.7%), where the percentages are of those energies' mean size.", "method": "Plane-wave PAW DFT in our DFT code. rev-vdW-DF2 made the structures and vibrations, from starts that learned potentials proposed, and r²SCAN+rVV10, optB88-vdW and RPBE are single points on those structures. optB88-vdW is close kin to rev-vdW-DF2, so their agreement shows little, and RPBE has no dispersion, so it binds large fragments too weakly. A star marks what is adsorbed. Each fragment is alone in its cell on a clean face, where a film that grows is crowded and rough. Energies are electronic, with no zero-point energy unless they say so. The slab is Al32Rh32, with its lowest 32 atoms held, in a cell of 1.01 nm² by 25 Å, with a dipole correction. Its k-mesh is 2×2 shifted for structures and 3×3 for energies, which are extrapolated from a Gaussian smearing of 0.2 eV. Each energy had a search for lower electronic states. rev-vdW-DF2's also tested for a magnet, and the other methods have spin only where it found one. Reactants and products are each at their lowest found, and apart, from runs that aren't among those timed here.", "search": "The learned potential PET-MAD began 36 scans and 80 guesses with the bonds half made, and refined the lowest.", "known_errors": ["Against 9 binding energies of H, O and small molecules on Ru, Rh and Ir, derived from measurements, the mean absolute error was 0.33 eV (29% of the mean size) in rev-vdW-DF2, 0.49 (43%) in r²SCAN+rVV10, 0.33 (29%) in optB88-vdW and 0.29 (25%) in RPBE. In rev-vdW-DF2, all of them were too strong. RPBE's error is mostly that of NH₃ and two alkanes, which it binds too weakly or not at all. In rev-vdW-DF2, 7 differences between them of over 0.2 eV (0.61 on average) were 25% off, and 100% had the right sign. So rev-vdW-DF2 missed our pass mark (0.2 eV and 25%, with differences under 50% off and 85% right in sign). Trends between faces are barely tested. No measured case had a halogen, a precursor or a large ligand, or was on Mo or a compound.", "In all 26 whole reactions that were checked against tabulated enthalpies (of metal halides, carbonyls and RuO₄), all four methods put the way from the gaseous precursor to the film too far uphill, by a mean 1.6 to 1.9 eV a molecule (47% to 57% of the mean size). Their spread doesn't show this error, and how it's shared among the steps is unknown.", "A random 162 steps were searched again on PET-MAD alone, about three times as hard and from another seed. In rev-vdW-DF2 its top was over 0.1 eV lower (about 14% of a typical barrier) in 24, and that much higher in 11. Only 10 of the lower ones were converged saddles that lead to the products, and those were at most 0.5 eV lower.", "As a test of the program alone, VASP made r²SCAN+rVV10 single points on the same structures for 1099 steps of smaller fragments without spin. Its barriers differed from our DFT code's by a mean 0.004 eV (0.6% of their mean size), and by at most 0.03."], "outcome": "Its barrier is unknown, which doesn't show that the step is slow. The search with the potential found no path from these reactants to these products.", "reaction_energy_eV": {"rev-vdW-DF2": -1.4, "r²SCAN+rVV10": -1.48, "optB88-vdW": -1.58, "RPBE": -1.5, "range": "0.18 eV, 12% of their mean size (0.18 eV without RPBE)", "signs": "agree"}, "run_times": ["a search for a fragment's poses with the learned potential PET-MAD (74 atoms): 873 s on 16 vCPUs (AMD EPYC).", "a search for a step's saddles with the learned potential PET-MAD (75 atoms): 2,105 s on 16 vCPUs (AMD EPYC)."]}